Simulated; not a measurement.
{"formula": "AgPO3", "space_group": "P2_1/c", "property": "a calculation that gave no result", "of": {"calculation": "a search for hops corrected by DFT", "settings": {"ion": "Ag", "by": "interstitial", "directions": 3}}, "method": {"name": "a search for hops corrected by DFT, for the crystal as relaxed in r²SCAN", "program": "UPET 0.3.1, and the DFT code"}, "notes": ["The remaining notes are on the crystal's structure and ground state.", "r²SCAN puts Cu's and Ag's filled d levels too high, so such a compound's gap is typically 0.8 to 1.5 eV too narrow, and can close."], "structure": {"cell": {"a": 7.348, "b": 5.972, "c": 13.643, "beta": 118.53}, "sites": [["Ag", "4e", 0.0068, 0.1737, 0.1208], ["Ag", "4e", 0.2323, 0.0869, 0.4644], ["P", "4e", 0.242, 0.696, 0.2284], ["P", "4e", 0.435, 0.6065, 0.6115], ["O", "4e", 0.1166, 0.6379, 0.7525], ["O", "4e", 0.1339, 0.5512, 0.1267], ["O", "4e", 0.2449, 0.0323, 0.0443], ["O", "4e", 0.3617, 0.5461, 0.3376], ["O", "4e", 0.4341, 0.6829, 0.7246], ["O", "4e", 0.4777, 0.7, 0.0569]], "relaxed_in": "r²SCAN", "starting_structure": "a measured one from the Crystallography Open Database"}, "ground_state": {"method": "r²SCAN", "program": "dft", "energy_above_hull_meV_per_atom": 0, "magnetic_order": "none"}, "notes_on_the_results": {"notes": ["No barrier is given for interstitial Ag in all three directions, since one candidate hop's saddle wasn't reached or wasn't sought, and the learned potential's rough energy halfway along it, 0.09 eV in this supercell, leaves open that this hop gives a lower path, once 0.05 eV is allowed for that energy's error. The search ran in the learned potential PET-MAD, in a supercell of 80 atoms that repeats every 9.5 Å, with the crystal's lattice held. The interstitial is made by adding Ag⁺, against a uniform background charge. As the potential relaxes it, without DFT, the interstitial can rest in several forms. Form A is a pair of Ag atoms 2.73 Å apart that share one Ag2 site. Form B, which is as low, is at (0.20, 0.13, 0.32), with 3 O at 2.25 to 2.44 Å, 2 more O at 2.91 Å, 3 P at 3.01 to 3.17 Å and 2 Ag at 2.72 to 2.83 Å. In r²SCAN, with the potential's correction for the cell's size, form A is the lowest, and form B is as low. Energies are counted from the interstitial's lowest form, and the potential's values, with the same correction for the cell's size, are in brackets. Those values, all of the potential's other figures below and the lengths of the hops come from structures that the potential relaxed and DFT didn't. The interstitial's hops calculated in r²SCAN are one from form A to form B, in which 2 atoms move together, by 3.83 and 1.83 Å, with its saddle at 0.51 eV (0.52); one from form B to form B, of 3.99 Å, at 0.55 eV (0.56). For the lowest interstitial, the form that is as low and the saddle at 0.51 eV, DFT's energy is that of a structure which the potential relaxed and DFT didn't. The potential's own energies, on structures that it relaxed and DFT didn't, give 0.56 eV. Taken as they stand, DFT's give a path in all three directions at 0.55 eV, which includes −0.03 eV for the cell's size, from structures that the potential relaxed and DFT didn't. That figure is at best an upper limit, and doesn't count as a value. The path also needs 2 other kinds of hop, with lower saddles, which only the potential calculated. In the supercell the potential has 0.36 eV for the saddle that limits its own easiest path, and on the same structures, with no atom moved, a second potential, PET-OMat, has 0.32 eV."]}, "run_times": {"this_calculation": ["The learned potential PET-MAD, relaxations and nudged elastic bands for an interstitial's hops, then single points of the smaller cell in PET-OMat (81 atoms, at least 37 paths, minima and saddles relaxed again with 321 atoms): 4.8 h on 16 vCPUs (AMD EPYC).", "The learned potential PET-MAD, finite-difference Hessian to precondition DFT's steps, 4 runs (81 atoms): 75 to 92 s each on 4 vCPUs (AMD EPYC), summing to 5.6 min.", "r²SCAN single point, 5 runs (81 atoms, 1 k-point, charged cell): 24 to 47 s each on 4 vCPUs (Intel Xeon), summing to 2.8 min.", "Together these used 78 vCPU-hours."]}}